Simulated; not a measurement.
{"series": "Re in the voids of amorphous mononitrides", "what_changes": "the metal", "about": "These values are gathered from the members' own records, and the series may have further members that aren't given here. A pair of members is compared in the methods that have both. The methods disagree on it if two put it in opposite orders, each by more than any stated margin, and it's otherwise too close to tell if one is within that margin. Signs are counted likewise. A percentage is null where the mean size is within the margin. Agreement between methods doesn't show that they're right.", "quantities": [{"quantity": "the mean solution energy of an extra atom that was put into a void, against its element, in eV", "methods_and_checks": ["Plane-wave PAW DFT, on paths that a learned potential proposed, in cells of 100 to 120 atoms that learned potentials quenched. The other methods are single points on them, and PBEsol's and RPBE's are scaled to their own volumes. This missed its check. It rests on three loose measurements of Cu's activation energy, with a mark of 25% on average. The last probably includes the energy of solution, and our mean top over the element is 58% under it. We found no value that we could use for amorphous Ta–N, Ta–Si–N, Ti–Si–N, W–N or a carbide. In 32 scored cases in metallic glasses the same barrier was on average 53% off, and too low in all. So these single hops' barriers and rates shouldn't be taken for those of long-range diffusion. No solution energy was checked. Sites differ, so in nitrides and carbides a case's mean solution energy has a standard error of about 0.24 eV (34% of its typical size), and its mean barrier one of 0.23 eV (18%). In other hosts those are 0.16 eV (26%) and 0.18 eV (16%)."], "members": [{"member": "amorphous TiN", "note": "Its record has doubts on 1 of 4 places.", "r²SCAN": 1.54, "PBEsol": 1.11, "RPBE": 1.58}, {"member": "amorphous VN"}, {"member": "amorphous NbN", "note": "In 2 of 6 places it took a host atom's site. Its record has doubts on 5 of 6 places.", "r²SCAN": 0.97, "PBEsol": 0.7, "RPBE": 1.09}, {"member": "amorphous MoN", "note": "Its record has doubts on 1 of 6 places.", "r²SCAN": 1.07, "PBEsol": 0.72, "RPBE": 1.22}, {"member": "amorphous TaN", "note": "Its record has doubts on 3 of 6 places.", "PBEsol": 1.11, "RPBE": 1.59}, {"member": "amorphous WN", "note": "Its record has doubts on 2 of 6 places.", "r²SCAN": 0.94, "PBEsol": 0.51, "RPBE": 1.1}]}, {"quantity": "the mean barrier of the lowest single hop that was found from where it came to rest, in eV", "methods_and_checks": ["Plane-wave PAW DFT, on paths that a learned potential proposed, in cells of 100 to 120 atoms that learned potentials quenched. The other methods are single points on them, and PBEsol's and RPBE's are scaled to their own volumes. This missed its check. It rests on three loose measurements of Cu's activation energy, with a mark of 25% on average. The last probably includes the energy of solution, and our mean top over the element is 58% under it. We found no value that we could use for amorphous Ta–N, Ta–Si–N, Ti–Si–N, W–N or a carbide. In 32 scored cases in metallic glasses the same barrier was on average 53% off, and too low in all. So these single hops' barriers and rates shouldn't be taken for those of long-range diffusion. No solution energy was checked. Sites differ, so in nitrides and carbides a case's mean solution energy has a standard error of about 0.24 eV (34% of its typical size), and its mean barrier one of 0.23 eV (18%). In other hosts those are 0.16 eV (26%) and 0.18 eV (16%)."], "members": [{"member": "amorphous TiN", "note": "Its record has doubts on 1 of 4 places.", "r²SCAN": 2.24, "PBEsol": 2.4, "RPBE": 2.11}, {"member": "amorphous VN"}, {"member": "amorphous NbN", "note": "In 2 of 6 places it took a host atom's site. Its record has doubts on 5 of 6 places.", "r²SCAN": 2.09, "PBEsol": 1.97, "RPBE": 1.87}, {"member": "amorphous MoN", "note": "Its record has doubts on 1 of 6 places.", "r²SCAN": 1.17, "PBEsol": 1.07, "RPBE": 1.08}, {"member": "amorphous TaN", "note": "Its record has doubts on 3 of 6 places.", "r²SCAN": 2.05, "PBEsol": 2.0, "RPBE": 1.84}, {"member": "amorphous WN", "note": "Its record has doubts on 2 of 6 places."}]}, {"quantity": "the mean energy at that hop's top, against the guest's element, in eV", "methods_and_checks": ["Plane-wave PAW DFT, on paths that a learned potential proposed, in cells of 100 to 120 atoms that learned potentials quenched. The other methods are single points on them, and PBEsol's and RPBE's are scaled to their own volumes. This missed its check. It rests on three loose measurements of Cu's activation energy, with a mark of 25% on average. The last probably includes the energy of solution, and our mean top over the element is 58% under it. We found no value that we could use for amorphous Ta–N, Ta–Si–N, Ti–Si–N, W–N or a carbide. In 32 scored cases in metallic glasses the same barrier was on average 53% off, and too low in all. So these single hops' barriers and rates shouldn't be taken for those of long-range diffusion. No solution energy was checked. Sites differ, so in nitrides and carbides a case's mean solution energy has a standard error of about 0.24 eV (34% of its typical size), and its mean barrier one of 0.23 eV (18%). In other hosts those are 0.16 eV (26%) and 0.18 eV (16%)."], "members": [{"member": "amorphous TiN", "note": "Its record has doubts on 1 of 4 places.", "r²SCAN": 3.78, "PBEsol": 3.51, "RPBE": 3.69}, {"member": "amorphous VN"}, {"member": "amorphous NbN", "note": "In 2 of 6 places it took a host atom's site. Its record has doubts on 5 of 6 places.", "r²SCAN": 3.06, "PBEsol": 2.67, "RPBE": 2.96}, {"member": "amorphous MoN", "note": "Its record has doubts on 1 of 6 places.", "r²SCAN": 2.24, "PBEsol": 1.79, "RPBE": 2.3}, {"member": "amorphous TaN", "note": "Its record has doubts on 3 of 6 places.", "r²SCAN": 3.52, "PBEsol": 3.1, "RPBE": 3.43}, {"member": "amorphous WN", "note": "Its record has doubts on 2 of 6 places.", "r²SCAN": 2.64, "PBEsol": 2.21, "RPBE": 2.79}]}]}